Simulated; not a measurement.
{"material": "amorphous Y₀.₇Si₀.₃O₁.₆₅ on Ga₂AsSb", "family": "amorphous insulators on silicon, germanium and other cubic channels", "design": {"channel": "Ga2AsSb", "host": "Y", "guest": "Si", "share": 0.3, "nitrogen": 0}, "what": "one periodic stack of amorphous Y₀.₇Si₀.₃O₁.₆₅ and Ga₂AsSb(001), with two interfaces", "formula": "Ga48Y38As20O101Sb20Si16", "method": "A stack is periodic, with two abrupt interfaces on Ga₂AsSb(001), and has no native oxide, interlayer, hydrogen or fixed charge. Both of the channel's faces end in Ga. The insulator has just enough extra anions to take the electrons of the faces' cut bonds. The channel is an unstrained, ordered cell of eight atoms, and not a random alloy. The insulator was melted and quenched between the faces by the learned potential PET-MAD, with every mass set to 25 u, under restraints that keep the channel whole, its back bonds free of anions, the anions apart and the film unpolarised. Then r²SCAN relaxed it for up to about eight steps at one k-point, with the channel's inner planes held, and lined up the two sides by the potentials at their atoms. The insulator's edges are medians over 6 cells of the glass alone, which PET-MAD quenched and r²SCAN relaxed. They are from PBE0 with 1/ε∞ of exact exchange, in one snapshot of PET-MAD's zero-point and 300 K vibrations. The channel's edges are HSE06's at r²SCAN's lattice, with the valence edge raised as spin–orbit coupling raises r²SCAN's. The code is our DFT code, but for the channel's lattice and spin–orbit shift and the glass's ε∞, which are VASP's.", "check_against_measurements": {"summary": "This method failed its check, against internal photoemission from one group on 12 channels and photoemission from seven groups on silicon. Between channels, a change in the insulator's conduction edge over the channel's valence edge was 0.68 eV off (root mean square), where 0.5 was allowed and predicting no change gives 0.70. A change of insulator was 0.69 eV off for electrons, against 0.64, and 0.87 for holes, against 0.92. Without silica, both were about twice as far off as predicting no change. Against internal photoemission, the conduction edges of insulators other than silica lay 0.5 eV too low on silicon, on average, and 0.5 eV too high on germanium. Barriers for holes were 0.7 eV too high on average, and Al₂O₃'s and HfO₂'s on silicon 0.9 to 2.3 eV too high. Nine of the alloy channels weren't compared, SiGe among them. The channel's gap, which the barrier for electrons subtracts, is unchecked, as are the density, the permittivity and the bonds.", "properties": {}}, "caveats": ["The potential feels no long-range field, and it sets where the ions near the interface end up, and so the interface's dipole. Melting eight pairs again in r²SCAN moved their mean barriers by up to 0.7 eV, and the standard errors leave that out.", "A stack has a gap if r²SCAN gives it over 0.3 eV at its one k-point. The others are averaged in, and the mean is unsound if they are the majority.", "By our own rule, a cell is partly crystallised if its cations' strongest Bragg peak is over half a perfect crystal's. Glassy ones have 0.15 to 0.4 of it, and some lie between.", "The hybrid's gaps of these glasses can miss those of real films by about 2 eV either way. Silica's is 9.9 eV against a measured 8.9 (Afanas'ev and Stesmans, 2000)."], "this_stack": {"electron_barrier_ev": 2.365, "hole_barrier_ev": 3.781, "r2scan_gap_at_one_k_point_ev": 1.203}, "mean_of_all_stacks": {"electron_barrier_ev": 2.534, "hole_barrier_ev": 3.611, "percent_with_a_gap": 100.0}, "partly_crystallised": false, "strongest_bragg_peak_of_the_cations": 0.239, "mean_atom_of_the_channel_faces": {"bonds_to_insulator_anions": 2.062, "bonds_to_insulator_cations": 0.0, "bonds_along_the_face": 0.0, "share_with_under_four_bonds": 0.0}, "largest_force_left_ev_angstrom": 0.215, "quench_ps": 13.8, "structure_from_learned_potential": {"lattice_angstrom": [[11.814, 0.0, 0.0], [0.0, 11.814, 0.0], [0.0, 0.0, 32.924]], "sites_fractional": [["Ga", 0.9891, 0.975, 0.4542], ["Ga", 0.2695, 0.3005, 0.4518], ["Ga", 0.0008, 0.487, 0.4473], ["Ga", 0.2436, 0.822, 0.4604], ["Ga", 0.4759, 0.9968, 0.4513], ["Ga", 0.7749, 0.3112, 0.4485], ["Ga", 0.5001, 0.4859, 0.4416], ["Ga", 0.7715, 0.7883, 0.4551], ["As", 0.1295, 0.3806, 0.4022], ["Sb", 0.3678, 0.1379, 0.4046], ["As", 0.1189, 0.8796, 0.4029], ["Sb", 0.3671, 0.6447, 0.4126], ["As", 0.63, 0.3778, 0.3987], ["Sb", 0.881, 0.1366, 0.4121], ["As", 0.6228, 0.8827, 0.4103], ["Sb", 0.8805, 0.6398, 0.4071], ["Ga", 0.012, 0.2483, 0.3602], ["Ga", 0.2403, 0.0048, 0.3596], ["Ga", 0.013, 0.751, 0.3582], ["Ga", 0.2484, 0.5118, 0.3608], ["Ga", 0.5107, 0.2486, 0.358], ["Ga", 0.7437, 0.0083, 0.3636], ["Ga", 0.5096, 0.7515, 0.3628], ["Ga", 0.7481, 0.5103, 0.3591], ["As", 0.125, 0.125, 0.314], ["Sb", 0.375, 0.375, 0.314], ["As", 0.125, 0.625, 0.314], ["Sb", 0.375, 0.875, 0.314], ["As", 0.625, 0.125, 0.314], ["Sb", 0.875, 0.375, 0.314], ["As", 0.625, 0.625, 0.314], ["Sb", 0.875, 0.875, 0.314], ["Ga", 0.0087, 0.0, 0.2691], ["Ga", 0.2413, 0.25, 0.2691], ["Ga", 0.0087, 0.5, 0.2691], ["Ga", 0.2413, 0.75, 0.2691], ["Ga", 0.5087, 0.0, 0.2691], ["Ga", 0.7413, 0.25, 0.2691], ["Ga", 0.5087, 0.5, 0.2691], ["Ga", 0.7413, 0.75, 0.2691], ["As", 0.125, 0.375, 0.2243], ["Sb", 0.375, 0.125, 0.2243], ["As", 0.125, 0.875, 0.2243], ["Sb", 0.375, 0.625, 0.2243], ["As", 0.625, 0.375, 0.2243], ["Sb", 0.875, 0.125, 0.2243], ["As", 0.625, 0.875, 0.2243], ["Sb", 0.875, 0.625, 0.2243], ["Ga", 0.0087, 0.25, 0.1794], ["Ga", 0.2413, 0.0, 0.1794], ["Ga", 0.0087, 0.75, 0.1794], ["Ga", 0.2413, 0.5, 0.1794], ["Ga", 0.5087, 0.25, 0.1794], ["Ga", 0.7413, 0.0, 0.1794], ["Ga", 0.5087, 0.75, 0.1794], ["Ga", 0.7413, 0.5, 0.1794], ["As", 0.125, 0.125, 0.1346], ["Sb", 0.375, 0.375, 0.1346], ["As", 0.125, 0.625, 0.1346], ["Sb", 0.375, 0.875, 0.1346], ["As", 0.625, 0.125, 0.1346], ["Sb", 0.875, 0.375, 0.1346], ["As", 0.625, 0.625, 0.1346], ["Sb", 0.875, 0.875, 0.1346], ["Ga", 0.0088, 0.9973, 0.0917], ["Ga", 0.2508, 0.244, 0.091], ["Ga", 0.0083, 0.5019, 0.0921], ["Ga", 0.2495, 0.7483, 0.0895], ["Ga", 0.5162, 0.9942, 0.0885], ["Ga", 0.7451, 0.2474, 0.0885], ["Ga", 0.5077, 0.5015, 0.0874], ["Ga", 0.7443, 0.7491, 0.0864], ["As", 0.1396, 0.3852, 0.0543], ["Sb", 0.3857, 0.1247, 0.0414], ["As", 0.1308, 0.8789, 0.0472], ["Sb", 0.3874, 0.6369, 0.0401], ["As", 0.6268, 0.3716, 0.0402], ["Sb", 0.8706, 0.1099, 0.0456], ["As", 0.6235, 0.8736, 0.0419], ["Sb", 0.871, 0.6047, 0.0426], ["Ga", 0.0306, 0.2424, 0.0213], ["Ga", 0.2233, 0.0245, 0.0016], ["Ga", 0.0335, 0.7237, 0.0107], ["Ga", 0.2334, 0.5161, 0.0044], ["Ga", 0.5377, 0.2304, 0.9936], ["Ga", 0.7186, 0.0103, 0.9934], ["Ga", 0.5359, 0.721, 0.9847], ["Ga", 0.7132, 0.5013, 0.9888], ["O", 0.3963, 0.4788, 0.5444], ["O", 0.7874, 0.511, 0.6678], ["Y", 0.1657, 0.4001, 0.6326], ["O", 0.3823, 0.455, 0.7904], ["O", 0.6254, 0.1177, 0.9682], ["Y", 0.0052, 0.9793, 0.9473], ["Y", 0.6506, 0.1489, 0.6206], ["Si", 0.9238, 0.0117, 0.7941], ["O", 0.1764, 0.273, 0.7797], ["O", 0.6433, 0.4802, 0.8536], ["O", 0.4934, 0.2984, 0.8603], ["Y", 0.5504, 0.1507, 0.8989], ["Y", 0.7295, 0.3839, 0.7105], ["Si", 0.8889, 0.7091, 0.599], ["Y", 0.8259, 0.9377, 0.6701], ["O", 0.8622, 0.4318, 0.4672], ["O", 0.9622, 0.1385, 0.8048], ["Y", 0.6561, 0.9359, 0.8201], ["O", 0.0277, 0.6844, 0.7521], ["O", 0.1223, 0.0009, 0.735], ["Si", 0.4788, 0.418, 0.7572], ["O", 0.8674, 0.4111, 0.5479], ["Y", 0.9884, 0.3391, 0.7861], ["O", 0.5821, 0.9737, 0.8813], ["O", 0.8365, 0.9734, 0.832], ["O", 0.508, 0.2871, 0.7717], ["Y", 0.2521, 0.0764, 0.5135], ["Si", 0.361, 0.0117, 0.8148], ["O", 0.8104, 0.2447, 0.7464], ["O", 0.8784, 0.3497, 0.9091], ["Si", 0.443, 0.6943, 0.6561], ["O", 0.1279, 0.6186, 0.9823], ["O", 0.6821, 0.0923, 0.7054], ["O", 0.8677, 0.4772, 0.7465], ["Y", 0.7696, 0.4173, 0.609], ["O", 0.3471, 0.9323, 0.4754], ["Y", 0.703, 0.6862, 0.6547], ["Y", 0.4614, 0.4902, 0.6024], ["Y", 0.5194, 0.4538, 0.9016], ["O", 0.2973, 0.4293, 0.966], ["O", 0.8519, 0.0154, 0.7501], ["Y", 0.8806, 0.2017, 0.863], ["O", 0.1645, 0.494, 0.5747], ["Y", 0.7398, 0.6261, 0.7687], ["O", 0.2545, 0.9263, 0.8181], ["O", 0.1386, 0.5162, 0.881], ["Y", 0.4695, 0.7828, 0.757], ["Y", 0.811, 0.496, 0.8776], ["Si", 0.3594, 0.3263, 0.6844], ["O", 0.9866, 0.7907, 0.9624], ["Y", 0.3343, 0.2748, 0.819], ["O", 0.4013, 0.3775, 0.4666], ["Si", 0.8255, 0.2791, 0.5368], ["O", 0.2573, 0.3224, 0.8794], ["Y", 0.2417, 0.5679, 0.522], ["O", 0.0532, 0.2865, 0.6019], ["O", 0.2095, 0.2563, 0.5021], ["O", 0.0564, 0.8826, 0.8913], ["O", 0.734, 0.7305, 0.5064], ["O", 0.3998, 0.0283, 0.5562], ["O", 0.4741, 0.933, 0.7153], ["O", 0.6716, 0.3111, 0.6535], ["Si", 0.1261, 0.9568, 0.6871], ["O", 0.267, 0.7382, 0.9064], ["O", 0.6873, 0.4737, 0.9348], ["O", 0.8667, 0.899, 0.4783], ["O", 0.2234, 0.0386, 0.668], ["O", 0.0802, 0.5042, 0.7965], ["O", 0.2032, 0.7468, 0.5071], ["O", 0.6797, 0.6573, 0.9856], ["Y", 0.2724, 0.27, 0.9476], ["Y", 0.1595, 0.6976, 0.643], ["O", 0.0944, 0.3378, 0.9288], ["Y", 0.5271, 0.3511, 0.5197], ["O", 0.7822, 0.2378, 0.5812], ["O", 0.2012, 0.8242, 0.5991], ["O", 0.3081, 0.716, 0.7798], ["Y", 0.0887, 0.6671, 0.9184], ["O", 0.1645, 0.8232, 0.6941], ["Si", 0.5869, 0.8478, 0.9002], ["O", 0.6991, 0.1902, 0.8665], ["O", 0.4645, 0.6348, 0.9396], ["O", 0.044, 0.3188, 0.8515], ["O", 0.833, 0.3573, 0.8276], ["O", 0.7234, 0.2808, 0.503], ["O", 0.9352, 0.9698, 0.5599], ["Y", 0.9446, 0.5878, 0.6988], ["O", 0.9036, 0.6627, 0.9003], ["O", 0.8848, 0.6373, 0.8144], ["O", 0.0913, 0.7054, 0.8274], ["O", 0.9641, 0.6961, 0.6401], ["O", 0.4657, 0.7941, 0.8837], ["O", 0.9381, 0.3173, 0.9849], ["O", 0.6346, 0.7717, 0.7883], ["Si", 0.518, 0.9208, 0.6678], ["O", 0.6434, 0.8671, 0.6677], ["O", 0.1087, 0.9761, 0.4906], ["O", 0.096, 0.4927, 0.4918], ["O", 0.3468, 0.1114, 0.7803], ["Si", 0.3942, 0.6836, 0.901], ["O", 0.3668, 0.0732, 0.8596], ["O", 0.9414, 0.2109, 0.5282], ["O", 0.7972, 0.606, 0.5924], ["O", 0.5424, 0.6461, 0.626], ["Y", 0.6491, 0.3165, 0.8205], ["O", 0.8188, 0.9454, 0.9561], ["Y", 0.2404, 0.9162, 0.8868], ["O", 0.3899, 0.5796, 0.8692], ["O", 0.537, 0.2023, 0.5641], ["O", 0.166, 0.0432, 0.571], ["Si", 0.0152, 0.6241, 0.796], ["O", 0.7066, 0.7966, 0.8826], ["O", 0.0084, 0.9704, 0.6629], ["Y", 0.1532, 0.8281, 0.7663], ["Y", 0.3045, 0.9758, 0.6108], ["Si", 0.7573, 0.119, 0.7452], ["Si", 0.9651, 0.2881, 0.939], ["O", 0.9634, 0.1544, 0.9241], ["Y", 0.2194, 0.1631, 0.7297], ["Y", 0.9278, 0.8062, 0.8501], ["O", 0.5915, 0.8383, 0.9491], ["Y", 0.0874, 0.867, 0.5472], ["Y", 0.7475, 0.5481, 0.5189], ["O", 0.6347, 0.0035, 0.5584], ["O", 0.5004, 0.036, 0.643], ["Y", 0.0657, 0.3542, 0.5378], ["O", 0.3345, 0.6198, 0.6434], ["O", 0.6006, 0.4965, 0.4853], ["O", 0.3983, 0.2034, 0.7017], ["O", 0.0042, 0.9026, 0.7969], ["O", 0.7914, 0.7063, 0.7139], ["O", 0.6245, 0.4494, 0.5699], ["Y", 0.2586, 0.5783, 0.8189], ["O", 0.468, 0.2723, 0.9441], ["O", 0.8001, 0.813, 0.6128], ["O", 0.9536, 0.7378, 0.558], ["O", 0.4239, 0.8315, 0.6465], ["O", 0.6067, 0.4771, 0.7572], ["Y", 0.5099, 0.1041, 0.7391], ["O", 0.2231, 0.3204, 0.6926], ["O", 0.3679, 0.3606, 0.6371], ["O", 0.2095, 0.9842, 0.947], ["O", 0.4755, 0.9492, 0.7987], ["Y", 0.7957, 0.7624, 0.9458], ["Si", 0.1303, 0.3794, 0.8816], ["Y", 0.7841, 0.8905, 0.5441], ["O", 0.5179, 0.0949, 0.4936], ["Y", 0.9718, 0.1144, 0.5944], ["O", 0.4317, 0.4208, 0.7109], ["O", 0.4959, 0.686, 0.7014], ["O", 0.6656, 0.1014, 0.7829], ["Si", 0.5253, 0.0761, 0.5429], ["O", 0.1364, 0.1574, 0.9901], ["O", 0.0975, 0.532, 0.6689], ["O", 0.8146, 0.0702, 0.6315]]}, "structure_after_r2scan": {"lattice_angstrom": [[11.814, 0.0, 0.0], [0.0, 11.814, 0.0], [0.0, 0.0, 32.924]], "sites_fractional": [["Ga", 0.9868, 0.9669, 0.4526], ["Ga", 0.2607, 0.2918, 0.4496], ["Ga", 0.994, 0.4791, 0.4457], ["Ga", 0.2442, 0.8038, 0.4579], ["Ga", 0.4674, 0.9925, 0.4496], ["Ga", 0.7681, 0.3044, 0.4461], ["Ga", 0.4906, 0.4804, 0.4397], ["Ga", 0.7703, 0.7775, 0.4524], ["As", 0.1247, 0.3768, 0.4004], ["Sb", 0.3636, 0.1348, 0.4031], ["As", 0.1172, 0.8738, 0.4018], ["Sb", 0.3665, 0.6424, 0.4104], ["As", 0.6237, 0.374, 0.3972], ["Sb", 0.8813, 0.1335, 0.4114], ["As", 0.6198, 0.8798, 0.4101], ["Sb", 0.8805, 0.6349, 0.4054], ["Ga", 0.0093, 0.245, 0.359], ["Ga", 0.2365, 0.0007, 0.3591], ["Ga", 0.0114, 0.7492, 0.357], ["Ga", 0.2451, 0.5094, 0.3604], ["Ga", 0.5072, 0.2448, 0.3569], ["Ga", 0.7426, 0.0066, 0.3638], ["Ga", 0.5093, 0.7516, 0.3618], ["Ga", 0.7452, 0.5074, 0.3589], ["As", 0.125, 0.125, 0.314], ["Sb", 0.375, 0.375, 0.314], ["As", 0.125, 0.625, 0.314], ["Sb", 0.375, 0.875, 0.314], ["As", 0.625, 0.125, 0.314], ["Sb", 0.875, 0.375, 0.314], ["As", 0.625, 0.625, 0.314], ["Sb", 0.875, 0.875, 0.314], ["Ga", 0.0087, 0.0, 0.2691], ["Ga", 0.2413, 0.25, 0.2691], ["Ga", 0.0087, 0.5, 0.2691], ["Ga", 0.2413, 0.75, 0.2691], ["Ga", 0.5087, 0.0, 0.2691], ["Ga", 0.7413, 0.25, 0.2691], ["Ga", 0.5087, 0.5, 0.2691], ["Ga", 0.7413, 0.75, 0.2691], ["As", 0.125, 0.375, 0.2243], ["Sb", 0.375, 0.125, 0.2243], ["As", 0.125, 0.875, 0.2243], ["Sb", 0.375, 0.625, 0.2243], ["As", 0.625, 0.375, 0.2243], ["Sb", 0.875, 0.125, 0.2243], ["As", 0.625, 0.875, 0.2243], ["Sb", 0.875, 0.625, 0.2243], ["Ga", 0.0087, 0.25, 0.1794], ["Ga", 0.2413, 0.0, 0.1794], ["Ga", 0.0087, 0.75, 0.1794], ["Ga", 0.2413, 0.5, 0.1794], ["Ga", 0.5087, 0.25, 0.1794], ["Ga", 0.7413, 0.0, 0.1794], ["Ga", 0.5087, 0.75, 0.1794], ["Ga", 0.7413, 0.5, 0.1794], ["As", 0.125, 0.125, 0.1346], ["Sb", 0.375, 0.375, 0.1346], ["As", 0.125, 0.625, 0.1346], ["Sb", 0.375, 0.875, 0.1346], ["As", 0.625, 0.125, 0.1346], ["Sb", 0.875, 0.375, 0.1346], ["As", 0.625, 0.625, 0.1346], ["Sb", 0.875, 0.875, 0.1346], ["Ga", 0.0064, 0.9971, 0.0912], ["Ga", 0.2493, 0.2448, 0.0903], ["Ga", 0.0038, 0.504, 0.0914], ["Ga", 0.2463, 0.7509, 0.089], ["Ga", 0.515, 0.9944, 0.0883], ["Ga", 0.7446, 0.2463, 0.0876], ["Ga", 0.5071, 0.5009, 0.087], ["Ga", 0.7414, 0.7495, 0.0862], ["As", 0.1331, 0.3833, 0.0533], ["Sb", 0.378, 0.1185, 0.0401], ["As", 0.1224, 0.8757, 0.0452], ["Sb", 0.3779, 0.6311, 0.0396], ["As", 0.6203, 0.3666, 0.0384], ["Sb", 0.8668, 0.1052, 0.0437], ["As", 0.616, 0.8684, 0.0415], ["Sb", 0.859, 0.5999, 0.0409], ["Ga", 0.0257, 0.24, 0.0198], ["Ga", 0.213, 0.0205, 0.9987], ["Ga", 0.021, 0.7192, 0.0098], ["Ga", 0.2224, 0.5122, 0.0027], ["Ga", 0.5261, 0.2257, 0.9927], ["Ga", 0.709, 0.0046, 0.9925], ["Ga", 0.5148, 0.7074, 0.9821], ["Ga", 0.6981, 0.4909, 0.9846], ["O", 0.3921, 0.4564, 0.5458], ["O", 0.7796, 0.4812, 0.6647], ["Y", 0.1466, 0.3853, 0.6298], ["O", 0.3589, 0.4307, 0.7889], ["O", 0.6164, 0.1138, 0.9671], ["Y", 0.9871, 0.9639, 0.947], ["Y", 0.6378, 0.1307, 0.6191], ["Si", 0.8969, 0.9908, 0.7907], ["O", 0.1578, 0.2504, 0.7774], ["O", 0.6318, 0.4711, 0.8457], ["O", 0.4838, 0.2831, 0.8585], ["Y", 0.5455, 0.1424, 0.9], ["Y", 0.7098, 0.3627, 0.7078], ["Si", 0.8703, 0.6966, 0.6014], ["Y", 0.819, 0.9064, 0.6589], ["O", 0.8524, 0.4272, 0.4642], ["O", 0.9376, 0.1166, 0.8023], ["Y", 0.6268, 0.9125, 0.82], ["O", 0.9982, 0.6648, 0.7519], ["O", 0.0961, 0.9761, 0.7293], ["Si", 0.4523, 0.3863, 0.7562], ["O", 0.8603, 0.3894, 0.5444], ["Y", 0.9698, 0.3182, 0.7843], ["O", 0.5537, 0.9646, 0.881], ["O", 0.8087, 0.9483, 0.8273], ["O", 0.4769, 0.2552, 0.7712], ["Y", 0.244, 0.0605, 0.5113], ["Si", 0.3308, 0.9888, 0.8109], ["O", 0.7764, 0.2216, 0.7456], ["O", 0.8644, 0.3333, 0.9072], ["Si", 0.4166, 0.66, 0.6569], ["O", 0.1147, 0.6137, 0.9812], ["O", 0.657, 0.078, 0.7001], ["O", 0.8583, 0.4362, 0.7444], ["Y", 0.7635, 0.3975, 0.6054], ["O", 0.3422, 0.9202, 0.4727], ["Y", 0.6875, 0.6514, 0.6595], ["Y", 0.4631, 0.4459, 0.603], ["Y", 0.5044, 0.4425, 0.8964], ["O", 0.279, 0.4311, 0.9612], ["O", 0.8295, 0.9958, 0.746], ["Y", 0.8663, 0.1842, 0.8617], ["O", 0.1541, 0.4677, 0.5706], ["Y", 0.6975, 0.5875, 0.7793], ["O", 0.2271, 0.9011, 0.8153], ["O", 0.113, 0.5, 0.8784], ["Y", 0.4418, 0.7579, 0.7577], ["Y", 0.7962, 0.4795, 0.8758], ["Si", 0.3342, 0.2994, 0.6823], ["O", 0.9672, 0.7781, 0.9608], ["Y", 0.3127, 0.2457, 0.8178], ["O", 0.3851, 0.3799, 0.4654], ["Si", 0.8144, 0.2579, 0.5344], ["O", 0.2435, 0.3151, 0.8762], ["Y", 0.2399, 0.5442, 0.5202], ["O", 0.0432, 0.264, 0.5988], ["O", 0.1986, 0.2392, 0.4984], ["O", 0.0322, 0.8708, 0.8893], ["O", 0.7399, 0.7194, 0.5043], ["O", 0.3898, 0.0165, 0.5544], ["O", 0.4657, 0.9011, 0.7127], ["O", 0.6448, 0.3013, 0.6483], ["Si", 0.1098, 0.9318, 0.6819], ["O", 0.2437, 0.7218, 0.903], ["O", 0.6699, 0.4612, 0.9299], ["O", 0.8598, 0.8938, 0.4736], ["O", 0.2141, 0.0086, 0.6656], ["O", 0.0599, 0.4852, 0.7943], ["O", 0.1987, 0.7245, 0.5036], ["O", 0.6585, 0.6439, 0.9808], ["Y", 0.2619, 0.268, 0.9469], ["Y", 0.1335, 0.6792, 0.634], ["O", 0.0804, 0.3199, 0.9261], ["Y", 0.5184, 0.3383, 0.5158], ["O", 0.7634, 0.2217, 0.5779], ["O", 0.2089, 0.8049, 0.5952], ["O", 0.2772, 0.6926, 0.7779], ["Y", 0.0678, 0.6507, 0.9179], ["O", 0.1344, 0.7959, 0.6886], ["Si", 0.5605, 0.839, 0.9005], ["O", 0.6857, 0.1681, 0.8621], ["O", 0.4435, 0.6224, 0.937], ["O", 0.0303, 0.2971, 0.8492], ["O", 0.8166, 0.3381, 0.826], ["O", 0.715, 0.2647, 0.4993], ["O", 0.9325, 0.9403, 0.5558], ["Y", 0.92, 0.5638, 0.7012], ["O", 0.8821, 0.6498, 0.8992], ["O", 0.8613, 0.6099, 0.815], ["O", 0.0652, 0.6872, 0.8261], ["O", 0.8829, 0.7033, 0.6523], ["O", 0.4421, 0.7833, 0.8822], ["O", 0.9287, 0.3096, 0.9832], ["O", 0.6032, 0.7444, 0.7909], ["Si", 0.5108, 0.8872, 0.6656], ["O", 0.6377, 0.8345, 0.6661], ["O", 0.1049, 0.956, 0.489], ["O", 0.0898, 0.4754, 0.4899], ["O", 0.3168, 0.0818, 0.7744], ["Si", 0.3726, 0.6705, 0.8986], ["O", 0.3317, 0.0606, 0.8535], ["O", 0.9286, 0.1868, 0.5258], ["O", 0.7946, 0.5873, 0.5885], ["O", 0.5248, 0.6004, 0.6331], ["Y", 0.6337, 0.2943, 0.8164], ["O", 0.7997, 0.9346, 0.9535], ["Y", 0.2155, 0.9029, 0.8847], ["O", 0.3735, 0.568, 0.8659], ["O", 0.5184, 0.1978, 0.5641], ["O", 0.1578, 0.0207, 0.5693], ["Si", 0.991, 0.6028, 0.7959], ["O", 0.6795, 0.7875, 0.8826], ["O", 0.9998, 0.9552, 0.6535], ["Y", 0.1257, 0.8052, 0.7634], ["Y", 0.3033, 0.9545, 0.6095], ["Si", 0.7296, 0.094, 0.7412], ["Si", 0.951, 0.2732, 0.9378], ["O", 0.9462, 0.139, 0.9239], ["Y", 0.1919, 0.1397, 0.7273], ["Y", 0.9066, 0.7894, 0.8485], ["O", 0.5636, 0.8307, 0.9492], ["Y", 0.0885, 0.8444, 0.5461], ["Y", 0.7393, 0.533, 0.5172], ["O", 0.6222, 0.0037, 0.5543], ["O", 0.4936, 0.0018, 0.6398], ["Y", 0.0548, 0.3349, 0.5348], ["O", 0.3056, 0.5961, 0.6402], ["O", 0.5918, 0.4868, 0.483], ["O", 0.371, 0.1751, 0.6981], ["O", 0.9802, 0.8838, 0.7938], ["O", 0.741, 0.6419, 0.721], ["O", 0.6215, 0.4339, 0.5653], ["Y", 0.2359, 0.5561, 0.8177], ["O", 0.4577, 0.2688, 0.9428], ["O", 0.7833, 0.8039, 0.5976], ["O", 0.9949, 0.7046, 0.5818], ["O", 0.4192, 0.7974, 0.6439], ["O", 0.5829, 0.4385, 0.757], ["Y", 0.4834, 0.0753, 0.7357], ["O", 0.1976, 0.2994, 0.69], ["O", 0.3451, 0.3328, 0.6351], ["O", 0.1884, 0.9736, 0.9447], ["O", 0.4479, 0.9276, 0.7965], ["Y", 0.7764, 0.7516, 0.9449], ["Si", 0.113, 0.3629, 0.8794], ["Y", 0.7687, 0.8927, 0.5378], ["O", 0.4977, 0.0984, 0.4922], ["Y", 0.9737, 0.0858, 0.5916], ["O", 0.4086, 0.3905, 0.7094], ["O", 0.4494, 0.6561, 0.7042], ["O", 0.6379, 0.0689, 0.7781], ["Si", 0.5098, 0.0739, 0.5412], ["O", 0.138, 0.1611, 0.9885], ["O", 0.056, 0.521, 0.6589], ["O", 0.8026, 0.0485, 0.6249]]}, "definitions": "The barrier for holes is the channel's valence edge less the insulator's, and that for electrons is the insulator's conduction edge less the channel's. By our own rule, the glass's valence edge passes over one filled level for every 20 anions, which in oxides usually puts it 0.2 to 0.7 eV under the highest, and with nitrogen can put it further. Its conduction edge passes over up to as many empty levels that are spread over fewer than ten atoms.", "run_times": ["r²SCAN and HSE06 on the channel's crystal in our DFT code (8 atoms): 91 s on 16 vCPUs (AMD EPYC).", "melt, quench and vibrations of the glass with PET-MAD, 6 runs (106 atoms): 1,943 to 2,225 s each on 4 vCPUs (AMD EPYC).", "r²SCAN relaxation of the glass in our DFT code, 6 runs (106 atoms): 108 to 1,017 s each on 16 vCPUs (AMD EPYC, Intel Xeon).", "levels of the glass in our DFT code, once with HSE06 and twice with dielectric-dependent PBE0, 6 runs (106 atoms): 289 to 596 s each on 16 vCPUs (AMD EPYC, Intel Xeon).", "melt and quench of the insulator on the channel with PET-MAD, 10 runs (243 atoms): 502 to 1,318 s each on 16 vCPUs (AMD EPYC, Intel Xeon).", "r²SCAN relaxation of the stack in our DFT code, 10 runs (243 atoms): 240 to 669 s each on 16 vCPUs (AMD EPYC, Intel Xeon)."]}